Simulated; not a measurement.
{"formula": "Al2O3", "space_group": "C2/c", "property": "effective masses", "method": {"name": "r²SCAN without spin–orbit coupling or phonons, as the bare bands' conductivity masses, averaged over each edge's carriers at 300 K", "program": "The DFT code and BoltzTraP2 26.3.1", "known_error": "We have no test on bands as narrow as its holes', whose masses depend strongly on the functional, and whose real carriers often hop as small polarons, while in our tests the electrons' masses of 12 semiconductors were 8% off HSE06's."}, "notes": ["A carrier's mass is the harmonic mean over directions.", "The distance to the next band is the least at one k-point, among the states within 0.1 eV of the edge.", "A density-of-states mass gives the effective density of states at 300 K, and can lie under the conductivity mass where a band isn't parabolic.", "The remaining notes are on the crystal's structure and ground state.", "The gap in r²SCAN is typically 20 to 30% too narrow, by our tests."], "values": {"electron_mass_mₑ": 0.41, "electron_density_of_states_mass_mₑ": 0.4, "effective_density_of_conduction_states_at_300_K_per_cm3": 6.4e+18, "conduction_bottom_at": "Γ", "distance_to_the_next_conduction_band_eV": 1.26, "hole_mass_mₑ": 9.3, "hole_masses_by_direction_mₑ": {"at 8° from the normal to the bc plane": 7.8, "at 8° from c": 9.7, "along b": 11}, "hole_density_of_states_mass_mₑ": 6.0, "effective_density_of_valence_states_at_300_K_per_cm3": 3.7e+20, "valence_top_at": "Γ", "distance_to_the_next_valence_band_eV": 0.0}, "structure": {"cell": {"a": 11.303, "b": 11.2, "c": 11.996, "beta": 102.61}, "sites": [["Al", "4e", 0, 0.1921, 0.25], ["Al", "4e", 0, 0.7023, 0.25], ["Al", "8f", 0.0736, 0.1904, 0.0004], ["Al", "8f", 0.1006, 0.445, 0.1638], ["Al", "8f", 0.1093, 0.0583, 0.6674], ["Al", "8f", 0.1594, 0.3171, 0.4264], ["Al", "8f", 0.162, 0.4305, 0.921], ["Al", "8f", 0.163, 0.0512, 0.4169], ["Al", "8f", 0.2455, 0.304, 0.7488], ["O", "8f", 0.0406, 0.0584, 0.9161], ["O", "8f", 0.042, 0.1908, 0.4129], ["O", "8f", 0.0513, 0.3123, 0.9093], ["O", "8f", 0.0521, 0.4394, 0.4072], ["O", "8f", 0.1232, 0.0718, 0.2578], ["O", "8f", 0.1246, 0.1945, 0.7373], ["O", "8f", 0.1256, 0.3066, 0.2531], ["O", "8f", 0.1272, 0.4242, 0.7522], ["O", "8f", 0.2082, 0.4478, 0.0783], ["O", "8f", 0.2118, 0.1728, 0.0954], ["O", "8f", 0.2173, 0.0621, 0.5779], ["O", "8f", 0.2344, 0.3116, 0.5846]], "relaxed_in": "r²SCAN", "starting_structure": "a calculated one from the Open Quantum Materials Database"}, "ground_state": {"method": "r²SCAN", "program": "dft", "energy_above_hull_meV_per_atom": 21, "magnetic_order": "none"}, "notes_on_the_results": {"notes": ["The remaining notes are on the crystal's structure and ground state.", "The crystal lies 21 meV per atom above another structure of this formula, a measured one (COD 2300448) in space group R-3c."]}, "run_times": {"this_property": ["r²SCAN single point with band energies, 6 runs (80 atoms, 16 k-points): from 26 s (bands at 23 k-points) to 4.2 min (bands at 320 k-points) on 16 vCPUs (Intel Xeon), summing to 12 min.", "BoltzTraP2, band interpolation and Boltzmann transport (80 atoms, 12 bands, 367 irreducible k-points): 9 s on 4 vCPUs (Intel Xeon).", "Together these used 3.3 vCPU-hours."]}}